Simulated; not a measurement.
{"series": "Ir(CH2CHCH2)(CO)* → Ir(CO)* + CH2CHCH2*, on the clean faces of conductors", "what_changes": "the face", "about": "These values are gathered from the members' own records, and the series may have further members that aren't given here. A pair of members is compared in the methods that have both. The methods disagree on it if two put it in opposite orders, each by more than any stated margin, and it's otherwise too close to tell if one is within that margin. Signs are counted likewise. A percentage is null where the mean size is within the margin. Agreement between methods doesn't show that they're right.", "quantities": [{"quantity": "the reaction's energy, in eV", "methods_and_checks": ["Plane-wave PAW DFT. rev-vdW-DF2 made the structures and vibrations, from starts that learned potentials proposed, and r²SCAN+rVV10, optB88-vdW and RPBE are single points on those structures. optB88-vdW is close kin to rev-vdW-DF2, so their agreement shows little, and RPBE has no dispersion, so it binds large fragments too weakly. A star marks what is adsorbed. Each fragment is alone in its cell on a clean face, where a film that grows is crowded and rough. Energies are electronic, with no zero-point energy unless they say so. Against 9 binding energies of H, O and small molecules on Ru, Rh and Ir, derived from measurements, the mean absolute error was 0.33 eV (29% of the mean size) in rev-vdW-DF2, 0.49 (43%) in r²SCAN+rVV10, 0.33 (29%) in optB88-vdW and 0.29 (25%) in RPBE. In rev-vdW-DF2, all of them were too strong. RPBE's error is mostly that of NH₃ and two alkanes, which it binds too weakly or not at all. In rev-vdW-DF2, 7 differences between them of over 0.2 eV (0.61 on average) were 25% off, and 100% had the right sign. So rev-vdW-DF2 missed our pass mark (0.2 eV and 25%, with differences under 50% off and 85% right in sign). Trends between faces are barely tested. No measured case had a halogen, a precursor or a large ligand, or was on Mo or a compound. In all 26 whole reactions that were checked against tabulated enthalpies (of metal halides, carbonyls and RuO₄), all four methods put the way from the gaseous precursor to the film too far uphill, by a mean 1.6 to 1.9 eV a molecule (47% to 57% of the mean size). Their spread doesn't show this error, and how it's shared among the steps is unknown."], "members": [{"member": "Ir(100)", "rev-vdW-DF2": -0.03, "r²SCAN+rVV10": 0.02, "optB88-vdW": -0.09, "RPBE": -0.16}, {"member": "Ir(111)", "rev-vdW-DF2": 0.28, "r²SCAN+rVV10": 0.27, "optB88-vdW": 0.28, "RPBE": 0.48}, {"member": "Ir(211)", "rev-vdW-DF2": -0.4, "r²SCAN+rVV10": -0.48, "optB88-vdW": -0.38, "RPBE": -0.51}, {"member": "IrAl(110)", "rev-vdW-DF2": 0.42, "r²SCAN+rVV10": 0.45, "optB88-vdW": 0.41, "RPBE": 0.49}, {"member": "IrSi(011)", "rev-vdW-DF2": -0.06, "r²SCAN+rVV10": -0.11, "optB88-vdW": -0.02, "RPBE": -0.05}]}, {"quantity": "the barrier, as the rise from the reactants to the highest of them, the top and the products, in eV"}]}